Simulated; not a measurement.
{"formula": "KSr2OsO5", "space_group": "Immm", "property": "band gap", "method": {"name": "HSE06, without phonons or spin–orbit coupling", "program": "dft", "known_error": "In our one test on a magnet of a 4d or 5d metal HSE06's gap was about 2 eV wider than the measured one, and in 44 magnetic insulators of 3d metals it missed by 0.7 eV on average."}, "notes": ["Whether the gap is direct is judged in the zone of the magnetic cell, which is twice as large as the crystal's primitive cell and folds its bands.", "Excitations within a partly filled d shell can absorb light far below this gap.", "Spin–orbit coupling, which is left out, may change this gap.", "The remaining notes are on the crystal's structure and ground state.", "The magnetic orders were compared without spin–orbit coupling, which is strong on Os, and can change which is lowest.", "r²SCAN can choose the wrong magnetic order, or give one to a crystal that really has none."], "values": {"band_gap_eV": 2.6, "gap_type": "indirect", "least_direct_gap_eV": 2.64, "band_gap_with_spin_orbit_eV": null}, "structure": {"cell": {"a": 3.871, "b": 6.14, "c": 11.485}, "sites": [["K", "2a", 0, 0, 0], ["Sr", "4j", 0.5, 0, 0.2779], ["Os", "2c", 0.5, 0.5, 0], ["O", "2d", 0.5, 0, 0.5], ["O", "8l", 0, 0.2184, 0.3724]], "relaxed_in": "r²SCAN", "starting_structure": "a calculated one from the Alexandria database"}, "ground_state": {"method": "r²SCAN", "program": "dft", "energy_above_hull_meV_per_atom": 0, "band_gap_eV": 1.32, "band_gap_with_spin_orbit_eV": 1.16, "magnetic_order": "antiferromagnetic"}, "notes_on_the_results": {"notes": ["HSE06 with spin–orbit coupling isn't set up here for magnets. The change that the coupling makes in r²SCAN would leave a gap of 2.43 eV, but what it does to this partly filled shell there needn't hold in HSE06."]}, "run_times": {"this_property": ["HSE06 single point with band energies (18 atoms, 3×3×3 k-mesh, bands at 8 k-points, spin-polarised): 52 s on 16 vCPUs (Intel Xeon)."]}}